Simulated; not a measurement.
{"formula": "CrTi5(PO4)6", "space_group": "P1", "property": "electric field gradients and quadrupole couplings", "method": {"name": "r²SCAN+U (U = 1 eV on Cr and 1.4 eV on Ti)", "program": "dft", "known_error": "In our tests on 74 crystals, none a known magnet or with a U, 83 quadrupole couplings lay typically 10% from the measured ones, but small ones can be far off, and in four salts with nearly degenerate d orbitals Fe's Mössbauer splittings were mostly 1.6 to 3 times too large."}, "notes": ["The gradients are for atoms at rest. Vzz is the tensor's principal value of largest size. A coupling is the size of eQVzz/h, for the isotope's tabulated quadrupole moment Q (Stone, IAEA, INDC(NDS)-0833, 2021). A site's number counts its element's sites in the structure's order.", "The gradients are those of the magnetic state, whose order, uneven filling of the orbitals or slight distortion can give a site a gradient or an asymmetry that the structure's symmetry forbids. Where it makes a site's atoms differ, the largest is given. An NQR line leaves out the hyperfine field of that order, which would split it.", "The remaining notes are on the crystal's structure and ground state.", "In our tests on oxides, the gap in r²SCAN with a U missed measured ones by 0.5 eV on average, and was about as often too wide as too narrow.", "r²SCAN+U can choose the wrong magnetic order, or give one to a crystal that really has none.", "With a U, an order of the d orbitals can distort a crystal far more than it really does."], "caution": "The crystal's structure or ground state is in some doubt; see the notes after the results.", "values": {"sites": {"Cr": {"Vzz_1e21_V_per_m2": 0.74, "asymmetry": 0.61, "isotope": "53Cr", "quadrupole_coupling_size_MHz": 2.68, "highest_NQR_line_MHz": 1.42}, "Ti1": {"Vzz_1e21_V_per_m2": 5.04, "asymmetry": 0.59, "Vzz_axis": "at 45° to its shortest bond (to O)", "isotope": "49Ti", "quadrupole_coupling_size_MHz": 30.1, "highest_NQR_line_MHz": 6.21}, "Ti2": {"Vzz_1e21_V_per_m2": -3.35, "asymmetry": 0.15, "Vzz_axis": "at 62° to its shortest bond (to O)", "isotope": "49Ti", "quadrupole_coupling_size_MHz": 20.0, "highest_NQR_line_MHz": 4.28}, "Ti3": {"Vzz_1e21_V_per_m2": -6.58, "asymmetry": 0.08, "Vzz_axis": "at 59° to its shortest bond (to O)", "isotope": "49Ti", "quadrupole_coupling_size_MHz": 39.3, "highest_NQR_line_MHz": 8.42}, "Ti4": {"Vzz_1e21_V_per_m2": 5.79, "asymmetry": 0.31, "Vzz_axis": "at 42° to its shortest bond (to O)", "isotope": "49Ti", "quadrupole_coupling_size_MHz": 34.6, "highest_NQR_line_MHz": 7.34}, "Ti5": {"Vzz_1e21_V_per_m2": -6.6, "asymmetry": 0.09, "Vzz_axis": "at 62° to its shortest bond (to O)", "isotope": "49Ti", "quadrupole_coupling_size_MHz": 39.4, "highest_NQR_line_MHz": 8.44}, "P1": {"Vzz_1e21_V_per_m2": 1.46, "asymmetry": 0.36}, "P2": {"Vzz_1e21_V_per_m2": 2.03, "asymmetry": 0.54}, "P3": {"Vzz_1e21_V_per_m2": 1.54, "asymmetry": 0.23}, "P4": {"Vzz_1e21_V_per_m2": 2.08, "asymmetry": 0.44}, "P5": {"Vzz_1e21_V_per_m2": 1.44, "asymmetry": 0.45}, "P6": {"Vzz_1e21_V_per_m2": 2.04, "asymmetry": 0.55}, "O1": {"Vzz_1e21_V_per_m2": 9.52, "asymmetry": 0.04, "isotope": "17O", "quadrupole_coupling_size_MHz": 5.89, "highest_NQR_line_MHz": 1.77}, "O2": {"Vzz_1e21_V_per_m2": 9.84, "asymmetry": 0.52, "isotope": "17O", "quadrupole_coupling_size_MHz": 6.09, "highest_NQR_line_MHz": 1.74}, "O3": {"Vzz_1e21_V_per_m2": 9.81, "asymmetry": 0.68, "isotope": "17O", "quadrupole_coupling_size_MHz": 6.07, "highest_NQR_line_MHz": 1.69}, "O4": {"Vzz_1e21_V_per_m2": 10.7, "asymmetry": 0.13, "isotope": "17O", "quadrupole_coupling_size_MHz": 6.61, "highest_NQR_line_MHz": 1.98}, "O5": {"Vzz_1e21_V_per_m2": 9.77, "asymmetry": 0.03, "isotope": "17O", "quadrupole_coupling_size_MHz": 6.04, "highest_NQR_line_MHz": 1.81}, "O6": {"Vzz_1e21_V_per_m2": 9.74, "asymmetry": 0.46, "isotope": "17O", "quadrupole_coupling_size_MHz": 6.03, "highest_NQR_line_MHz": 1.74}, "O7": {"Vzz_1e21_V_per_m2": 9.93, "asymmetry": 0.73, "isotope": "17O", "quadrupole_coupling_size_MHz": 6.15, "highest_NQR_line_MHz": 1.7}, "O8": {"Vzz_1e21_V_per_m2": 9.52, "asymmetry": 0.02, "isotope": "17O", "quadrupole_coupling_size_MHz": 5.9, "highest_NQR_line_MHz": 1.77}, "O9": {"Vzz_1e21_V_per_m2": 9.77, "asymmetry": 0.06, "isotope": "17O", "quadrupole_coupling_size_MHz": 6.04, "highest_NQR_line_MHz": 1.81}, "O10": {"Vzz_1e21_V_per_m2": 9.61, "asymmetry": 0.48, "isotope": "17O", "quadrupole_coupling_size_MHz": 5.95, "highest_NQR_line_MHz": 1.71}, "O11": {"Vzz_1e21_V_per_m2": 9.69, "asymmetry": 0.46, "isotope": "17O", "quadrupole_coupling_size_MHz": 6.0, "highest_NQR_line_MHz": 1.73}, "O12": {"Vzz_1e21_V_per_m2": 9.54, "asymmetry": 0.03, "isotope": "17O", "quadrupole_coupling_size_MHz": 5.91, "highest_NQR_line_MHz": 1.77}, "O13": {"Vzz_1e21_V_per_m2": 9.76, "asymmetry": 0.04, "isotope": "17O", "quadrupole_coupling_size_MHz": 6.04, "highest_NQR_line_MHz": 1.81}, "O14": {"Vzz_1e21_V_per_m2": 9.68, "asymmetry": 0.48, "isotope": "17O", "quadrupole_coupling_size_MHz": 5.99, "highest_NQR_line_MHz": 1.73}, "O15": {"Vzz_1e21_V_per_m2": 9.69, "asymmetry": 0.54, "isotope": "17O", "quadrupole_coupling_size_MHz": 6.0, "highest_NQR_line_MHz": 1.71}, "O16": {"Vzz_1e21_V_per_m2": 9.54, "asymmetry": 0.05, "isotope": "17O", "quadrupole_coupling_size_MHz": 5.9, "highest_NQR_line_MHz": 1.77}, "O17": {"Vzz_1e21_V_per_m2": 9.53, "asymmetry": 0.04, "isotope": "17O", "quadrupole_coupling_size_MHz": 5.9, "highest_NQR_line_MHz": 1.77}, "O18": {"Vzz_1e21_V_per_m2": 9.79, "asymmetry": 0.54, "isotope": "17O", "quadrupole_coupling_size_MHz": 6.06, "highest_NQR_line_MHz": 1.73}, "O19": {"Vzz_1e21_V_per_m2": 9.58, "asymmetry": 0.47, "isotope": "17O", "quadrupole_coupling_size_MHz": 5.93, "highest_NQR_line_MHz": 1.71}, "O20": {"Vzz_1e21_V_per_m2": 10.7, "asymmetry": 0.13, "isotope": "17O", "quadrupole_coupling_size_MHz": 6.61, "highest_NQR_line_MHz": 1.98}, "O21": {"Vzz_1e21_V_per_m2": 9.55, "asymmetry": 0.04, "isotope": "17O", "quadrupole_coupling_size_MHz": 5.91, "highest_NQR_line_MHz": 1.77}, "O22": {"Vzz_1e21_V_per_m2": 9.77, "asymmetry": 0.69, "isotope": "17O", "quadrupole_coupling_size_MHz": 6.05, "highest_NQR_line_MHz": 1.69}, "O23": {"Vzz_1e21_V_per_m2": 9.71, "asymmetry": 0.48, "isotope": "17O", "quadrupole_coupling_size_MHz": 6.01, "highest_NQR_line_MHz": 1.73}, "O24": {"Vzz_1e21_V_per_m2": 10.7, "asymmetry": 0.13, "isotope": "17O", "quadrupole_coupling_size_MHz": 6.62, "highest_NQR_line_MHz": 1.98}}}, "structure": {"cell": {"a": 8.419, "b": 8.42, "c": 8.468, "alpha": 61.57, "beta": 61.54, "gamma": 61.69}, "sites": [["Cr", "1a", 0, 0, 0], ["Ti", "1a", 0.143, 0.1436, 0.1448], ["Ti", "1a", 0.2816, 0.2824, 0.2849], ["Ti", "1a", 0.4981, 0.4994, 0.4984], ["Ti", "1a", 0.6403, 0.6402, 0.6414], ["Ti", "1a", 0.782, 0.781, 0.7844], ["P", "1a", 0.0978, 0.6873, 0.3873], ["P", "1a", 0.1819, 0.6026, 0.8915], ["P", "1a", 0.3867, 0.0972, 0.6868], ["P", "1a", 0.6019, 0.8905, 0.1821], ["P", "1a", 0.6876, 0.3862, 0.1004], ["P", "1a", 0.8898, 0.1829, 0.6054], ["O", "1a", 0.0291, 0.6358, 0.8222], ["O", "1a", 0.0471, 0.2016, 0.4066], ["O", "1a", 0.0812, 0.8855, 0.2314], ["O", "1a", 0.1416, 0.7577, 0.9589], ["O", "1a", 0.1446, 0.529, 0.3175], ["O", "1a", 0.199, 0.4035, 0.0498], ["O", "1a", 0.2317, 0.0797, 0.8842], ["O", "1a", 0.251, 0.6491, 0.4583], ["O", "1a", 0.3175, 0.1431, 0.5288], ["O", "1a", 0.3812, 0.5847, 0.735], ["O", "1a", 0.4018, 0.0487, 0.2], ["O", "1a", 0.4582, 0.2511, 0.6476], ["O", "1a", 0.5289, 0.3158, 0.1474], ["O", "1a", 0.5446, 0.899, 0.697], ["O", "1a", 0.5829, 0.7347, 0.3801], ["O", "1a", 0.6353, 0.8221, 0.0291], ["O", "1a", 0.6498, 0.4565, 0.2535], ["O", "1a", 0.6983, 0.5431, 0.9037], ["O", "1a", 0.7331, 0.3826, 0.5868], ["O", "1a", 0.7568, 0.959, 0.142], ["O", "1a", 0.8205, 0.0292, 0.6396], ["O", "1a", 0.8865, 0.2304, 0.0831], ["O", "1a", 0.8999, 0.6971, 0.5449], ["O", "1a", 0.9569, 0.1442, 0.7596]], "relaxed_in": "r²SCAN+U (U = 1 eV on Cr and 1.4 eV on Ti)", "starting_structure": "a calculated one from the Materials Project"}, "ground_state": {"method": "r²SCAN+U", "program": "dft", "energy_above_hull_meV_per_atom": 46, "magnetic_order": "ferrimagnetic", "kind_of_order_is_decided_in_this_method": false}, "notes_on_the_results": {"notes": ["The remaining notes are on the crystal's structure and ground state.", "The crystal's structure is within 0.1 Å of space group R3.", "The crystal's relaxation began in space group R3 with 36 atoms in the primitive cell, and didn't keep that symmetry.", "The magnetic order is undecided, since the lowest states are too close to rank with confidence.", "The electrons with a U may settle in several states, and this is the lowest that a search found in this cell."]}, "run_times": {"this_property": ["r²SCAN+U single point with electric field gradients (36 atoms, 108 k-points, spin-polarised): 3.0 min on 16 vCPUs (AMD EPYC)."]}}